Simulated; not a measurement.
{"formula": "V3Cr3Sn2", "space_group": "R32", "property": "electric field gradients and quadrupole couplings", "method": {"name": "r²SCAN", "program": "dft", "known_error": "In our tests on 74 crystals, none a known magnet or with a U, 83 quadrupole couplings lay typically 10% from the measured ones, but small ones can be far off, and in four salts with nearly degenerate d orbitals Fe's Mössbauer splittings were mostly 1.6 to 3 times too large."}, "notes": ["The gradients are for atoms at rest. Vzz is the tensor's principal value of largest size. A coupling is the size of eQVzz/h, for the isotope's tabulated quadrupole moment Q (Stone, IAEA, INDC(NDS)-0833, 2021).", "Spin–orbit coupling is left out, which can move the gradients at and beside Sn. In our tests it moved some heavy elements' by next to nothing, and Bi's in Bi₂Se₃ by over half.", "The remaining notes are on the crystal's structure and ground state.", "r²SCAN puts the magnetic metals Cr, Fe and Co too low in energy beside many of their compounds, so one that has been made can seem unstable, most of all where that element is among its competing phases. r²SCAN puts grey tin, the reference for Sn, about 0.1 eV per atom too far below white tin, the metal (against the real difference in Mehl et al., arXiv:2010.07168). So a metal's formation energy can be about 0.1 eV too high for each Sn atom, as our fit to measured intermetallics also finds, with a wide scatter. That changes its energy above the hull only where elemental Sn is a competing phase.", "r²SCAN can give a metal moments that are too large, or that the real one lacks, and can choose the wrong order.", "r²SCAN's large moments on V or Cr made several metals' volumes over 5% too large in our tests."], "caution": "Some of these results are doubtful; see the notes after them.", "values": {"sites": {"V": {"Vzz_1e21_V_per_m2": -2.36, "asymmetry": 0.37, "isotope": "51V", "quadrupole_coupling_size_MHz": 2.97, "highest_NQR_line_MHz": 0.627}, "Cr": {"Vzz_1e21_V_per_m2": -1.43, "asymmetry": 0.67, "isotope": "53Cr", "quadrupole_coupling_size_MHz": 5.18, "highest_NQR_line_MHz": 2.78}, "Sn": {"Vzz_1e21_V_per_m2": 3.73, "asymmetry": 0.17}}}, "structure": {"cell": {"a": 7.178, "c": 8.773}, "sites": [["V", "9d", 0.7526, 0, 0], ["Cr", "9e", 0.2468, 0, 0.5], ["Sn", "6c", 0, 0, 0.2496]], "relaxed_in": "r²SCAN", "starting_structure": "a guess, made by putting other elements into a structure that a learned potential had relaxed, and scaling its cell"}, "ground_state": {"method": "r²SCAN", "program": "dft", "energy_above_hull_meV_per_atom": 98, "magnetic_order": "ferrimagnetic"}, "notes_on_the_results": {"notes": ["By Löwdin's projections, V's d orbitals hold 3.95 electrons, and dxy + dx²−y² − (dxz + dyz)/2 − dz² is −0.13, with z along the axis of Vzz. These counts move charge from anions to cations, so they compare only between sites with like neighbours, and to about 0.03 electron. A positive imbalance makes Vzz more positive, but uneven p orbitals, which aren't counted, often outweigh it.", "At Cr and Sn, a coarser mesh of k-points may change the gradient by up to a quarter, or by 0.04 × 10²¹ V/m² where it is small.", "The gradients are those of the magnetic state, whose order, uneven filling of the orbitals or slight distortion can give a site a gradient or an asymmetry that the structure's symmetry forbids. Where it makes a site's atoms differ, the largest is given. Vzz runs from −2.36 to −1.78 at V and from −1.43 to −0.94 at Cr. An NQR line leaves out the hyperfine field of that order, which would split it.", "The remaining notes are on the crystal's structure and ground state.", "A non-collinear magnetic order, of which none was calculated, is likely to be lower.", "In its magnetic order, a distortion strains the crystal by up to 0.8% and shifts atoms by up to 0.07 Å, which is averaged out in the structure that is given."]}, "run_times": {"this_property": ["r²SCAN single point with electric field gradients, 2 runs (8 atoms, spin-polarised): 2.5 min (1,458 k-points) and 4.9 min (3,072 k-points) on 16 vCPUs (AMD EPYC).", "r²SCAN single point (8 atoms, 700 k-points, spin-polarised): 98 s on 16 vCPUs (AMD EPYC).", "Together these used 2.4 vCPU-hours."]}}